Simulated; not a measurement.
{"formula": "TaCr2B4", "space_group": "Immm", "property": "magnetic ground state among collinear orders", "method": {"name": "r²SCAN", "program": "dft", "known_error": "On metals of V to Ni other than oxides and halides in our tests, it told rightly whether a magnet has a net moment or is an antiferromagnet in 82 of 96, made strong magnets' net moments 14% too large on average, and gave moments to 13 of 22 that have no magnetic order. Its competing phases and elements may have used any of our builds. Put on one zero, their energies agreed within 0.13 meV per atom in nine of ten, but about one magnetic run in fifty ended in another state."}, "notes": ["The moments are spins alone, and a site's is that within a sphere whose radius is about 0.4 of its atom's shortest bond.", "The values with spin–orbit coupling rest on a further run, with no atom moved and the spins started along c. All the others leave it out.", "r²SCAN puts the magnetic metals Cr, Fe and Co too low in energy beside many of their compounds, so one that has been made can seem unstable, most of all where that element is among its competing phases.", "Plain r²SCAN's moments in the antiferromagnetic metals that we tested were about right where the measured ones are large, but 1 to 2 μB too high where those are about 2 μB or less. Plain r²SCAN also gives moments, small or large, to many metals that have no magnetic order."], "caution": "Some of these results are doubtful; see the notes after them.", "structure": {"cell": {"a": 3.016, "b": 3.159, "c": 13.144}, "sites": [["Ta", "2a", 0, 0, 0], ["Cr", "4j", 0.5, 0, 0.187], ["B", "4i", 0, 0, 0.4295], ["B", "4j", 0.5, 0, 0.3572]], "relaxed_in": "r²SCAN", "starting_structure": "a calculated one from the Alexandria database"}, "values": {"magnetic_order": "antiferromagnetic", "kind_of_order_is_decided_in_this_method": true, "net_moment_μB_per_formula_unit": 0.0, "site_moments_μB": {"Cr": [1.65, -1.65]}, "with_spin_orbit": {"sizes_of_spin_moments_μB": {"Cr": 1.64}}, "without_it_on_the_same_k_points": {"sizes_of_spin_moments_μB": {"Cr": 1.65}}, "list_of_orders": [{"order": "spins opposed in half of the Cr–Cr pairs at 2.75 Å, none at 3.20 Å and all at 4.85 Å", "energy_meV_per_magnetic_atom": -17.9}, {"order": "the ground state's order (spins opposed in half of the Cr–Cr pairs at 2.75 Å, all at 3.20 Å and all at 4.85 Å)", "energy_meV_per_magnetic_atom": -10.6}, {"order": "spins opposed in half of the Cr–Cr pairs at 2.75 Å, half at 3.20 Å and all at 4.85 Å", "energy_meV_per_magnetic_atom": -2.0}, {"order": "parallel spins", "energy_meV_per_magnetic_atom": 0}, {"order": "spins opposed in all of the Cr–Cr pairs at 2.75 Å, none at 3.20 Å and none at 4.85 Å", "energy_meV_per_magnetic_atom": 27}]}, "ground_state": {"method": "r²SCAN", "program": "dft", "energy_above_hull_meV_per_atom": 12}, "notes_on_the_results": {"notes": ["By their coarse meshes of k-points, the list's energies can be several meV off.", "Spins are opposed in half of the Cr–Cr pairs at 2.74 Å and in all at 3.02 Å.", "This is the lowest state found from 17 collinear starts. The list's distances and energies, per Cr, are from rougher runs with fewer k-points, on the structure relaxed from parallel spins. With the two compared states relaxed and with the full k-points, this state lies 31 meV per Cr below parallel spins. The order that is lowest in the list ends 4.0 meV per Cr above this one. The list leaves out further states, from +4.2 up.", "In its magnetic order, a distortion strains the crystal by up to 0.3%, which is averaged out in the structure that is given."]}}